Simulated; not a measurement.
{"subject": "a clean grain boundary", "material": "W (bcc)", "boundary": "Σ41 (443)[1-10] symmetric tilt boundary", "method": "Plane-wave PAW DFT in our DFT code, at 0 K, without vibrations or spin–orbit coupling. The cell is a periodic bicrystal of 106 atoms, with two equivalent boundaries about 13 Å apart. r²SCAN relaxed its atoms (to 0.01 eV/Å, from a shaken start in place of the program's test for saddles) and its third vector, with the other two held at r²SCAN's bulk lattice. The boundary's energy is the bicrystal's excess over the perfect crystal, on the same k-points in the plane. The work of separation is the energy to part one boundary into two faces in the same repeat, so it has no plastic work and no larger reconstruction. The faces are as the cut leaves them, and may keep part of the boundary. r²SCAN relaxed the faces on a coarser mesh, and their energy is on the bicrystal's. The values in PBEsol and RPBE are single points on r²SCAN's structures, scaled evenly to each method's own bulk volume. The bicrystal's mesh has 56 k-points, a Gaussian smearing of 0.15 eV is extrapolated to none, and the smooth cutoff's middle is 450 eV in r²SCAN, 450 eV in PBEsol and 450 eV in RPBE. The search for lower electronic states was on for these energies.", "search": "Potentials only proposed the structures. 1,275 trials, many with annealing, varied the grains' slide and the boundary's number of atoms, in repeats of up to 2 coincidence cells. Most ran on the learned potential NEP89, and the learned potential PET-MAD ranked the best. The first two searches, which were independent, ended on the same energy. r²SCAN relaxed 5 candidates, and this is the lowest that ended soundly, or the simplest within 0.003 J/m² plus 0.7% of it. The cut is the weakest that the potential found among 85 flat and wavy ones, with the two weakest compared in r²SCAN.", "lab_check": "This sort missed its lab check, of clean boundaries in metals. The median of three of our higher-energy boundaries stood for a polycrystal. The energies were measured hot, and ours are at 0 K. Works of separation are unchecked.", "our_tests": "These are of samples from all our crystals. Of 62 boundaries searched again, about three times as long and from other seeds, 4 fell by 3 to 5% in energy and no other by over 1%. In 30, grains 1.7 times as thick changed the energy by 1.3% on average (at most 6.5%), and the excess volume by 0.03 Å (10% of its mean). Relaxing 13 again, with no symmetry and the program's own tolerances and test for saddles, left 12 within 0.5%, while one grain of the other transformed. On six, VASP's r²SCAN was within 3% of our DFT code's in the work of separation, and in the energy within 4%, or 0.003 J/m² for a twin of 0.02.", "geometry": {"relation": "The upper grain is the lower one turned by 180° about the boundary's normal.", "disorientation_deg": 55.9, "lower_grain's_directions": {"x": "[1-10]", "y": "[33-8]"}, "r²SCAN_lattice_constants_A": [3.169, 3.169, 3.169], "in_series": ["symmetric tilt about [1-10], at 124.1° (the tilt angle, which is 0° on (001))"]}, "boundary_energy_J_m2": {"r²SCAN": 2.781, "PBEsol": 2.65, "RPBE": 2.464}, "work_of_separation_J_m2": {"r²SCAN": 5.0, "PBEsol": 5.24, "RPBE": 4.36}, "agreement": "The methods agree on the sign of the boundary's energy, and span 11% of r²SCAN's value. The methods agree on the sign of the work of separation, and span 18% of r²SCAN's value.", "r²SCAN_plain_faces": {"about": "r²SCAN relaxed the perfect crystal's slab, 14 Å thick or more and in its smallest repeat, at the flat cut on this plane that the potential found weakest. Where the grains' planes differ, it's the mean of their two slabs. The work to those faces is the work of that cleaving less the boundary's energy.", "work_of_cleaving_the_perfect_crystal_J_m2": 7.84, "work_of_separation_to_those_faces_J_m2": 5.05}, "r²SCAN_form": {"about": "A bond joins atoms within 3.83 Å. An atom is disturbed if its nearest shells, of twelve or more atoms, lie, as a root mean square, over a tenth of the shortest bond from their places in either grain. A hole's radius is the distance from its middle to the nearest nucleus. Counts are for one boundary.", "excess_volume_A3_per_A2": 0.31, "repeat_in_coincidence_cells": 1, "repeat's_area_A2": 64.3, "the_boundary's_plane_is": "no mirror or glide plane", "disturbed_atoms_per_nm2": 29.5, "net_bonds_missing_per_nm2": 15.6, "bonds_cut_in_separation_per_nm2": 56.0, "shortest_distances_A": {"bicrystal": {"W–W": 2.41}, "bulk": {"W–W": 2.74}}, "roomiest_hole's_radius_A": {"bicrystal": 2.2, "bulk": 1.77}}, "r²SCAN_sites": {"about": "The 12 most disturbed of the boundary's unlike sites, and then the bulk's.", "columns": ["element", "height_over_the_boundary_A", "in_each_repeat", "bonds", "shortest_bond_A", "mean_bond_A", "voronoi_volume_A3", "bader_charge_e"], "rows": [["W", -0.49, 1, 12, 2.67, 2.9, 17.0, -0.09], ["W", -0.35, 1, 11, 2.41, 2.79, 15.4, -0.24], ["W", -0.56, 1, 12, 2.56, 2.86, 16.1, -0.08], ["W", 0.82, 1, 14, 2.68, 3.04, 18.6, 0.19], ["W", -1.83, 1, 12, 2.61, 2.9, 16.8, -0.08], ["W", 2.01, 1, 13, 2.41, 2.94, 15.6, -0.17], ["W", -1.2, 1, 13, 2.67, 2.98, 17.6, -0.02], ["W", 2.18, 1, 12, 2.68, 2.87, 16.2, -0.13], ["W", 0.75, 1, 12, 2.51, 2.86, 16.0, -0.1], ["W", -0.17, 1, 14, 2.68, 3.06, 18.4, 0.06], ["W", 0.77, 1, 12, 2.61, 2.86, 16.0, -0.11], ["W", -1.76, 1, 12, 2.51, 2.83, 15.4, -0.13], ["W", "bulk", null, 14, 2.74, 2.93, 15.9, 0.0]]}, "r²SCAN_other_forms": [{"repeat_in_coincidence_cells": 1, "boundary_energy_J_m2": 2.775, "excess_volume_A3_per_A2": 0.3}, {"repeat_in_coincidence_cells": 1, "boundary_energy_J_m2": 2.798, "excess_volume_A3_per_A2": 0.31}], "r²SCAN_structure": {"about": "The relaxed bicrystal, in Cartesian Å. One boundary lies at z = 13.42, and the other at about 0.", "cell": [[4.482, 0.0, 0.0], [-2.241, 14.348, 0.0], [0.0, 0.0, 26.849]], "atoms": ["W 2.24 5.93 0.75", "W 2.24 0.68 0.77", "W 0.00 9.90 0.82", "W 0.00 4.51 1.24", "W 2.24 13.52 1.27", "W 2.24 3.07 2.01", "W 2.24 8.31 2.01", "W 0.00 12.20 2.18", "W 0.00 6.91 2.55", "W 0.00 1.67 2.68", "W 2.24 10.82 2.92", "W 2.24 5.51 3.31", "W 2.24 0.26 3.42", "W 0.00 9.41 3.70", "W 0.00 4.09 3.98", "W 2.24 13.23 4.16", "W 2.24 7.98 4.54", "W 2.24 2.70 4.72", "W 0.00 11.84 4.92", "W 0.00 6.56 5.24", "W 0.00 1.30 5.43", "W 2.24 10.46 5.68", "W 2.24 5.15 5.98", "W 0.00 14.27 6.19", "W 0.00 9.04 6.42", "W 0.00 3.74 6.70", "W 2.24 12.89 6.92", "W 2.24 7.63 7.20", "W 2.24 2.35 7.45", "W 0.00 11.48 7.65", "W 0.00 6.19 7.91", "W 0.00 0.96 8.21", "W 2.24 10.10 8.41", "W 2.24 4.80 8.68", "W 0.00 13.93 8.93", "W 0.00 8.68 9.11", "W 0.00 3.37 9.45", "W 2.24 12.55 9.68", "W 2.24 7.28 9.87", "W 2.24 2.00 10.21", "W 0.00 11.15 10.32", "W 0.00 5.86 10.56", "W 0.00 0.57 11.03", "W 2.24 9.81 11.20", "W 2.24 4.46 11.38", "W 0.00 13.56 11.59", "W 0.00 8.32 11.67", "W 0.00 3.03 12.23", "W 2.24 7.03 12.68", "W 0.00 10.86 12.86", "W 2.24 1.77 12.93", "W 0.00 5.56 13.07", "W 2.24 12.28 13.25", "W 0.00 8.42 14.17", "W 0.00 13.67 14.19", "W 2.24 4.45 14.24", "W 2.24 9.84 14.67", "W 0.00 0.83 14.70", "W 0.00 11.28 15.44", "W 0.00 6.04 15.44", "W 2.24 2.15 15.61", "W 2.24 7.44 15.97", "W 2.24 12.68 16.10", "W 0.00 3.52 16.34", "W 0.00 8.84 16.73", "W 0.00 14.09 16.85", "W 2.24 4.94 17.13", "W 2.24 10.26 17.40", "W 0.00 1.12 17.59", "W 0.00 6.36 17.97", "W 0.00 11.65 18.14", "W 2.24 2.50 18.34", "W 2.24 7.79 18.66", "W 2.24 13.05 18.85", "W 0.00 3.89 19.11", "W 0.00 9.20 19.40", "W 2.24 0.08 19.61", "W 2.24 5.31 19.85", "W 2.24 10.61 20.13", "W 0.00 1.46 20.35", "W 0.00 6.72 20.63", "W 0.00 12.00 20.87", "W 2.24 2.86 21.08", "W 2.24 8.15 21.34", "W 2.24 13.39 21.64", "W 0.00 4.25 21.83", "W 0.00 9.55 22.11", "W 2.24 0.42 22.36", "W 2.24 5.66 22.53", "W 2.24 10.98 22.87", "W 0.00 1.80 23.10", "W 0.00 7.07 23.30", "W 0.00 12.34 23.64", "W 2.24 3.20 23.75", "W 2.24 8.49 23.98", "W 2.24 13.78 24.45", "W 0.00 4.54 24.62", "W 0.00 9.89 24.81", "W 2.24 0.79 25.01", "W 2.24 6.03 25.09", "W 2.24 11.32 25.65", "W 0.00 7.31 26.10", "W 2.24 3.49 26.29", "W 0.00 12.58 26.36", "W 2.24 8.78 26.49", "W 0.00 2.07 26.68"]}, "run_times": ["search for the boundary's low forms, on the learned potential NEP89 (in LAMMPS) and the learned potential PET-MAD, 2 runs: 405 to 479 s each on 16 vCPUs (Intel Xeon).", "r²SCAN relaxation of the bulk, in our DFT code (1 atoms): 18 s on 16 vCPUs (AMD EPYC).", "r²SCAN relaxation of one form of the boundary, with single points of it and of the perfect crystal, in our DFT code, 4 runs (100 to 106 atoms): 535 to 1,063 s each on 16 vCPUs (AMD EPYC, Intel Xeon).", "r²SCAN relaxation of one form of the boundary, with single points of it and of the perfect crystal, in our DFT code (198 atoms): 1,167 s on 32 vCPUs (Intel Xeon).", "r²SCAN single points of the bicrystal and the perfect crystal, in our DFT code, 3 runs (100 to 106 atoms): 1,481 to 7,198 s each on 32 vCPUs (Intel Xeon).", "search for the weakest cut, on the learned potential PET-MAD (106 atoms): 131 s on 16 vCPUs (AMD EPYC).", "r²SCAN relaxation and single point of the cleaved cell, in our DFT code, 2 runs (106 atoms): 4,233 to 7,149 s each on 32 vCPUs (AMD EPYC 9755, Intel Xeon).", "PBEsol relaxation of the bulk, in our DFT code (1 atoms): 13 s on 16 vCPUs (AMD EPYC).", "PBEsol single points of the bicrystal and the perfect crystal, in our DFT code (106 atoms): 793 s on 16 vCPUs (Intel Xeon).", "PBEsol single point of the cleaved cell, in our DFT code (106 atoms): 1,329 s on 32 vCPUs (Intel Xeon).", "RPBE relaxation of the bulk, in our DFT code (1 atoms): 14 s on 16 vCPUs (AMD EPYC).", "RPBE single points of the bicrystal and the perfect crystal, in our DFT code (106 atoms): 510 s on 16 vCPUs (AMD EPYC).", "RPBE single point of the cleaved cell, in our DFT code (106 atoms): 940 s on 32 vCPUs (Intel Xeon).", "search for the perfect crystal's weakest flat cut, on the learned potential PET-MAD (57 atoms): 26 s on 8 vCPUs (AMD EPYC).", "r²SCAN relaxation and single point of the cleaved cell, in our DFT code (57 atoms): 1,047 s on 16 vCPUs (AMD EPYC)."]}